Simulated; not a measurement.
{"formula": "Zn4GaAl5", "space_group": "C2/m", "property": "Bader charges", "method": {"name": "r²SCAN, with Bader's analysis of the density", "program": "our DFT code", "known_error": "In our tests on over 100 crystals, our DFT code's and VASP's mean charges of an element differed by 0.01 e in the median, and by about 0.3 e at most, in perchlorates, where our DFT code's match a calculation with all the electrons."}, "notes": ["A Bader charge is not an oxidation state: in a salt it's usually smaller, and in an alloy it also counts how the atoms share the space.", "Our own script averages the atoms' charges, and gives any maximum of the density on a bond between two like atoms of a non-metal or metalloid to those atoms.", "Electrons between the atoms, as in an electride, count as an atom's unless the density has a maximum there."], "structure": {"cell": {"a": 7.134, "b": 4.9, "c": 9.494, "beta": 105.93}, "sites": [["Zn", "4i", 0.198, 0, 0.7949], ["Zn", "4i", 0.4016, 0, 0.6003], ["Ga", "2a", 0, 0, 0], ["Al", "2c", 0, 0, 0.5], ["Al", "4i", 0.2024, 0, 0.302], ["Al", "4i", 0.4034, 0, 0.1023]], "relaxed_in": "r²SCAN", "starting_structure": "a calculated one from the Alexandria database"}, "values": {"mean_charges_e": {"Zn": -0.49, "Ga": -0.73, "Al": 0.54}, "mean_basin_volumes_Å3": {"Zn": 17.3, "Ga": 19.9, "Al": 14.1}}, "ground_state": {"method": "r²SCAN", "program": "our DFT code", "energy_above_hull_meV_per_atom": 129, "magnetic_order": "none"}, "run_times": {"this_property": ["Our DFT code, r²SCAN single point with Bader charges (10 atoms, 605 k-points): 13 s on 16 vCPUs (Intel Xeon)."]}}